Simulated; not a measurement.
{"formula": "LaPdScSe3", "space_group": "P2_1/m", "property": "Seebeck coefficient against doping and temperature", "of": {"carriers": "electrons"}, "method": {"name": "Boltzmann equation at a constant relaxation time, on HSE06's bands with spin–orbit coupling, as our own script fitted them to its levels and r²SCAN's", "program": "The DFT code and BoltzTraP2 26.3.1", "known_error": "In our tests on five undoped semimetals at 300 K, it had the wrong sign in two, and missed the measured coefficients by 8 to 79 μV/K, while it gave another, Fe₂VAl, a false gap of about 1 eV. In later tests with the DFT code on ScAs and WSi₂, whose bands overlap by over 1 eV, it had the right signs, and missed their small coefficients by up to 7 μV/K. In our tests on 16 doped crystals with gaps under 1 eV in r²SCAN, it missed 66 measured coefficients by 20 μV/K in the median, and nine in ten by under 70."}, "notes": ["BoltzTraP2 interpolated the bands from 232 k-points that symmetry leaves distinct, and misses further points near the edges by about 1 meV.", "The undoped values hang on the gap, and the coefficient above all on the assumption that electrons and holes have the same relaxation time.", "Each mass is that of one parabolic band with as many electrons and the same conductivity or Seebeck coefficient. Those are of the electrons alone, and count the undoped crystal's own among them.", "The values without an axis are for grains of all orientations side by side. In so low a symmetry the axes are the conductivity's principal ones, which are found anew at each doping and temperature.", "While one sign of carrier conducts, the coefficient depends on how the relaxation time changes with energy, and not on its length. The second set of values has scattering in proportion to the density of states, which in doped crystals missed measurements by more, nearly always falling short, and sometimes had the wrong sign.", "The highest power factor is sought among the dopings of 10¹⁷ to 10²¹ per cm³ that give the coefficient the carriers' own sign, and leave the Fermi level within 0.5 eV of the gap.", "Doping only moves the Fermi level in the static crystal's bands, which is crude at 10²¹ per cm³. Phonon drag and polarons are left out, and whether the crystal can be so doped or so heated isn't calculated."], "caution": "Some of these results are doubtful; see the notes after them.", "values": {"net_doping_per_cm3": [1e+18, 1e+19, 1e+20, 1e+21], "seebeck_coefficient_microvolt_per_K": {"300 K": [-390, -233, -76, null], "600 K": [-91, -226, -132, null], "900 K": [-74, -123, -165, null]}, "seebeck_coefficient_with_scattering_by_density_of_states_microvolt_per_K": {"300 K": [-352, -195, -50, null], "600 K": [-125, -206, -98, null], "900 K": [-111, -138, -125, null]}, "seebeck_coefficient_by_axis_microvolt_per_K": {"best conducting": {"300 K": [-407, -232, -75, null], "600 K": [-8, -261, -131, null], "900 K": [-8, -67, -167, null]}, "second": {"300 K": [-371, -234, -79, null], "600 K": [-203, -194, -136, null], "900 K": [-162, -191, -165, null]}, "third": {"300 K": [-368, -238, -63, null], "600 K": [-23, -186, -111, null], "900 K": [-32, -80, -146, null]}}, "conductivity_over_relaxation_time_1e18_per_ohm_m_s": {"300 K": [0.072, 0.67, 6.4, null], "600 K": [0.52, 0.84, 6.2, null], "900 K": [1.7, 1.9, 6.0, null]}, "conductivity_over_relaxation_time_by_axis_1e18_per_ohm_m_s": {"best conducting": {"300 K": [0.11, 1.1, 9.9, null], "600 K": [0.81, 1.2, 9.5, null], "900 K": [2.7, 2.8, 9.2, null]}, "second": {"300 K": [0.093, 0.85, 8.2, null], "600 K": [0.66, 1.1, 8.1, null], "900 K": [2.2, 2.5, 8.1, null]}, "third": {"300 K": [0.012, 0.11, 1.1, null], "600 K": [0.1, 0.14, 0.94, null], "900 K": [0.3, 0.32, 0.87, null]}}, "undoped_seebeck_coefficient_microvolt_per_K": {"300 K": -61, "600 K": -61, "900 K": -68}, "undoped_seebeck_coefficient_with_scattering_by_density_of_states_microvolt_per_K": {"300 K": -74, "600 K": -104, "900 K": -107}, "undoped_seebeck_coefficient_by_axis_microvolt_per_K": {"best conducting": {"300 K": 69, "600 K": 24, "900 K": -1}, "second": {"300 K": -270, "600 K": -182, "900 K": -158}, "third": {"300 K": 110, "600 K": 6, "900 K": -27}}, "undoped_conductivity_over_relaxation_time_1e18_per_ohm_m_s": {"300 K": 0.025, "600 K": 0.51, "900 K": 1.7}, "undoped_conductivity_over_relaxation_time_by_axis_1e18_per_ohm_m_s": {"best conducting": {"300 K": 0.04, "600 K": 0.8, "900 K": 2.7}, "second": {"300 K": 0.03, "600 K": 0.62, "900 K": 2.2}, "third": {"300 K": 0.0059, "600 K": 0.1, "900 K": 0.3}}, "undoped_carriers_of_each_sign_per_cm3": {"300 K": 2e+17, "600 K": 4.7e+18, "900 K": 1.8e+19}, "fermi_level_above_the_conduction_band_bottom_eV": {"300 K": [-0.06, 0.0, 0.12, null], "600 K": [-0.1, -0.05, 0.11, null], "900 K": [-0.09, -0.07, 0.08, null]}, "conductivity_mass_in_electron_masses": {"300 K": [0.42, 0.42, 0.44, null], "600 K": [0.44, 0.44, 0.46, null], "900 K": [0.46, 0.46, 0.48, null]}, "seebeck_mass_in_electron_masses": {"300 K": [0.6, 0.59, 0.57, null], "600 K": [0.57, 0.57, 0.56, null], "900 K": [0.56, 0.56, 0.56, null]}, "highest_power_factor_over_relaxation_time_1e10_W_per_m_K2_s": {"300 K": 4.5, "600 K": 11, "900 K": 18}, "doping_at_that_power_factor_per_cm3": {"300 K": 3e+19, "600 K": 9e+19, "900 K": 2e+20}, "seebeck_coefficient_at_that_power_factor_microvolt_per_K": {"300 K": -140, "600 K": -143, "900 K": -132}, "gap_of_these_bands_eV": 0.21}, "structure": {"cell": {"a": 7.57, "b": 3.976, "c": 9.378, "beta": 105.2}, "sites": [["La", "2e", 0.2262, 0.25, 0.2886], ["Pd", "2e", 0.0987, 0.25, 0.5985], ["Sc", "2e", 0.6908, 0.25, 0.1728], ["Se", "2e", 0.0747, 0.25, 0.8612], ["Se", "2e", 0.5723, 0.25, 0.8643], ["Se", "2e", 0.7027, 0.25, 0.4601]], "relaxed_in": "r²SCAN", "starting_structure": "a calculated one from the Alexandria database"}, "ground_state": {"method": "r²SCAN", "program": "dft", "energy_above_hull_meV_per_atom": 40, "magnetic_order": "none"}, "notes_on_the_results": {"notes": ["The bands are r²SCAN's, corrected by a fit to HSE06's own levels at 38 k-points. Near the edges the fit misses a point that is left out of it by about 4 meV, on average.", "The bands have a gap of 0.21 eV, against an overlap of 0.07 eV in r²SCAN with spin–orbit coupling. HSE06 places f bands only roughly, so these results would be unreliable if the narrow f bands of La lay near a band edge, which this calculation doesn't tell.", "Within 0.3 eV of their bottom, the conduction bands have minima at the zone-boundary point k = (0, 0, 0.5) (one valley). Here k is in the reciprocal axes of the conventional cell. Valleys with a barrier of under 15 meV between them count as one.", "If the real crystal has a gap, even HSE06 may leave it too narrow or closed, since the structure was relaxed without one, which can move the bonds that set it.", "The undoped crystal's own electrons and holes change the coefficient by 10 μV/K or more up to 10¹⁸ per cm³ at 300 K, up to 10¹⁹ at 600 K and up to 10²⁰ at 900 K, and the second set's often at heavier doping and lower temperature too. Those values hang on the gap, and on giving electrons and holes the same relaxation time.", "A null Seebeck coefficient at one doping is where the Fermi level would lie over 0.5 eV beyond the gap, which wasn't calculated.", "The remaining notes are on the crystal's structure and ground state.", "The ground state's bands, in r²SCAN, touch or overlap only slightly, and that functional can close a real gap."]}, "run_times": {"this_property": ["r²SCAN+SOC single point with band energies, 5 runs (12 atoms, 192 k-points): from 42 s (bands at 8 k-points) to 78 s (bands at 73 k-points) on 16 vCPUs (AMD EPYC), summing to 5.0 min.", "Gaussian-process model of a hybrid's correction to the bands, 3 runs: 1 s each on 4 vCPUs (Intel Xeon), summing to 3 s.", "HSE06+SOC single point with band energies, 3 runs (12 atoms, 18 k-points, light settings): from 80 s (bands at 9 k-points) to 90 s (bands at 12 k-points) on 32 vCPUs, summing to 4.3 min.", "BoltzTraP2, band interpolation and Boltzmann transport (12 atoms, 7 bands, 232 irreducible k-points): 3 s on 4 vCPUs (Intel Xeon).", "BoltzTraP2, band interpolation and search for valleys (12 atoms, 7 bands, 232 irreducible k-points): 2 s on 4 vCPUs (Intel Xeon).", "Together these used 3.6 vCPU-hours."]}}